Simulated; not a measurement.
{"formula": "Sc2AgAl2", "space_group": "P4/mbm", "property": "Bader charges", "method": {"name": "r²SCAN, with Bader's analysis of the density", "program": "our DFT code", "known_error": "In our tests on over 100 crystals, our DFT code's and VASP's mean charges of an element differed by 0.01 e in the median, and by about 0.3 e at most, in perchlorates, where our DFT code's match a calculation with all the electrons."}, "notes": ["A Bader charge is not an oxidation state: in a salt it's usually smaller, and in an alloy it also counts how the atoms share the space.", "Our own script averages the atoms' charges, and gives any maximum of the density on a bond between two like atoms of a non-metal or metalloid to those atoms.", "Electrons between the atoms, as in an electride, count as an atom's unless the density has a maximum there."], "values": {"mean_charges_e": {"Sc": 1.43, "Ag": -1.9, "Al": -0.47}, "mean_basin_volumes_Å3": {"Sc": 13.0, "Ag": 30.7, "Al": 20.7}}, "structure": {"cell": {"a": 6.733, "c": 4.326}, "sites": [["Sc", "4g", 0.1651, 0.6651, 0], ["Ag", "2b", 0, 0, 0.5], ["Al", "4h", 0.3636, 0.8636, 0.5]], "relaxed_in": "r²SCAN", "starting_structure": "a calculated one from the Alexandria database"}, "ground_state": {"method": "r²SCAN", "program": "our DFT code", "energy_above_hull_meV_per_atom": 49, "magnetic_order": "none"}, "run_times": {"this_property": ["Our DFT code, r²SCAN single point with Bader charges (10 atoms, 432 k-points): 34 s on 4 vCPUs (AMD EPYC)."]}}